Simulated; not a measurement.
{"formula": "Zr6Co2Zn", "space_group": "Immm", "property": "a calculation that gave no result", "of": {"calculation": "the spins' linear response", "settings": {"transition": "Curie", "functional": "r2SCAN"}}, "method": {"name": "the spins' linear response, for the crystal as relaxed in r²SCAN", "program": "dft"}, "notes": ["The remaining notes are on the crystal's structure and ground state.", "r²SCAN puts the magnetic metals Cr, Fe and Co too low in energy beside many of their compounds, so one that has been made can seem unstable, most of all where that element is among its competing phases."], "caution": "The crystal's structure or ground state is in some doubt; see the notes after the results.", "structure": {"cell": {"a": 8.519, "b": 8.649, "c": 9.519}, "sites": [["Zr", "8l", 0, 0.2989, 0.2289], ["Zr", "8m", 0.1973, 0, 0.1744], ["Zr", "8n", 0.2979, 0.3192, 0], ["Co", "4g", 0, 0.1566, 0], ["Co", "4i", 0, 0, 0.3669], ["Zn", "2b", 0, 0.5, 0.5], ["Zn", "2d", 0.5, 0, 0.5]], "relaxed_in": "r²SCAN", "starting_structure": "a calculated one from the Alexandria database"}, "ground_state": {"method": "r²SCAN", "program": "dft", "energy_above_hull_meV_per_atom": 75, "magnetic_order": "ferromagnetic", "kind_of_order_is_decided_in_this_method": false}, "notes_on_the_results": {"notes": ["The calculation in r²SCAN gave no ordering temperature. In this calculation the moments die, so there is nothing to couple.", "The remaining notes are on the crystal's structure and ground state.", "DFT often gives a metal weak moments that the real one lacks, so this one's may not be real."]}, "run_times": {"this_calculation": ["r²SCAN single point (18 atoms, 4×4×4 k-mesh, spin-polarised, light settings): 37 s on 4 vCPUs (AMD EPYC)."]}}